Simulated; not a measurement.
{"formula": "Cs4Bi2CuCl12", "space_group": "C2/m", "property": "relaxed structure and formation energy", "method": {"name": "r²SCAN+U+rVV10 (U = 3 eV on Cu)", "program": "dft", "known_error": "On oxides, oxysalts and halides of mono- and divalent Cu in our tests, each left out of the fit of its elements' energies, it missed measured formation enthalpies by 0.02 eV per atom on average. Its competing phases and elements may have used any of our builds. Put on one zero, their energies agreed within 0.13 meV per atom in nine of ten, but about one magnetic run in fifty ended in another state."}, "notes": ["A learned potential took the relaxation's first steps, and DFT finished it. No distortion of lower symmetry was looked for, except any that an order of spins or orbitals brings, so the crystal may be unstable against one.", "The values with spin–orbit coupling rest on a further run, with no atom moved and the spins started along c. All the others leave it out. In our tests on four compounds of Pb, formation energies lay 0.12 eV per atom below measured enthalpies on average without the coupling, and 0.03 below with it.", "The hull is built from a list of measured and predicted phases of these elements, in the same method. Most of those were relaxed by a learned potential and then loosely by DFT, which in a few left the potential's cell as it was.", "The energies of the metals with a U, and of O₂, F₂ and Cl₂, each have a shift that is fitted to measured formation enthalpies.", "A label such as Cs1 counts that element's sites, in the structure's order.", "The formation energy is relative to bcc Cs, rhombohedral Bi, Cu's fitted energy and Cl₂'s fitted energy.", "Our list of phases has no other structure of this formula, so none was compared.", "In our tests on five chlorides and bromides, the gap in r²SCAN with a U was up to 1.5 eV too narrow.", "r²SCAN+U+rVV10 can choose the wrong magnetic order, or give one to a crystal that really has none.", "Where Cu is beyond divalent, the gap and the moments can be false: r²SCAN with a U gave both to LaCuO₃, whose films are paramagnetic metals (Wang et al., arXiv:2504.07369, 2025)."], "caution": "Some of these results are doubtful; see the notes after them.", "structure": {"cell": {"a": 13.065, "b": 7.298, "c": 13.069, "beta": 111.92}, "sites": [["Cs", "4i", 0.1231, 0, 0.3765], ["Cs", "4i", 0.3739, 0, 0.1266], ["Bi", "4i", 0.2502, 0, 0.7444], ["Cu", "2a", 0, 0, 0], ["Cl", "4i", 0.1271, 0, 0.8746], ["Cl", "4i", 0.3749, 0, 0.6264], ["Cl", "8j", 0.1113, 0.2253, 0.112], ["Cl", "8j", 0.1273, 0.2515, 0.6248]], "relaxed_in": "r²SCAN+U+rVV10 (U = 3 eV on Cu)", "before_relaxation": {"source": "a guess, made by putting other elements into another crystal's structure, and relaxing or resizing it with learned potentials", "space_group": "C2/m", "cell": {"a": 13.277, "b": 7.326, "c": 13.263, "beta": 112.68}, "sites": [["Cs", "4i", 0.123, 0, 0.3772], ["Cs", "4i", 0.3745, 0, 0.1259], ["Bi", "4i", 0.2501, 0, 0.7487], ["Cu", "2a", 0, 0, 0], ["Cl", "4i", 0.1273, 0, 0.8753], ["Cl", "4i", 0.3731, 0, 0.6325], ["Cl", "8j", 0.1118, 0.226, 0.1122], ["Cl", "8j", 0.1278, 0.2508, 0.6266]]}}, "values": {"formation_energy_eV_per_atom": -1.645, "energy_above_hull_meV_per_atom": 2, "band_gap_eV": 0.91, "density_g_per_cm3": 4.13, "volume_Å3_per_atom": 30.42, "magnetic_order": "antiferromagnetic", "kind_of_order_is_decided_in_this_method": true, "net_moment_μB_per_formula_unit": 0.0, "formation_energy_with_spin_orbit_eV_per_atom": -1.602, "band_gap_with_spin_orbit_eV": 0.9, "dimensions_of_bonding": 3, "is_polar": false, "nearest_neighbours_Å": {"Cu–Cl": 2.32, "Bi–Cl": 2.55, "Cs–Cl": 3.64}, "neighbours": {"Cs1 and Cs2": "12 Cl at 3.64 to 3.78 Å [CsCl₁₂ cuboctahedron]", "Bi": "6 Cl at 2.55 to 2.88 Å [BiCl₆ octahedron, uneven bonds]", "Cu": "6 Cl (4 at 2.32 and 2 at 2.73 Å) [CuCl₆ octahedron, uneven bonds]", "Cl1": "1 Cu at 2.73 Å, 1 Bi at 2.74 Å (Cu–Cl–Bi 179°) and 4 Cs (3 at 3.65 and 1 at 3.67 Å)", "Cl2 and Cl4": "1 Bi at 2.55 to 2.63 Å and 4 Cs at 3.64 to 3.75 Å", "Cl3": "1 Cu at 2.32 Å, 1 Bi at 2.88 Å (Cu–Cl–Bi 179°) and 4 Cs at 3.74 to 3.78 Å"}, "lowest_mixture_of_other_formulas": [{"formula": "Cs3Bi2Cl9", "space_group": "Pnma", "share_of_atoms": 0.737, "formation_energy_eV_per_atom": -1.726, "structure_is_from": "the Materials Project"}, {"formula": "CsCuCl3", "space_group": "P6_122", "share_of_atoms": 0.263, "formation_energy_eV_per_atom": -1.427, "structure_is_from": "the Materials Project"}], "energy_above_that_mixture_meV_per_atom": 2}, "notes_on_the_results": {"notes": ["Through its 6 Cl, Bi shares corners with 3 Cu. Through its 6 Cl, Cu shares corners with 6 Bi. That count leaves out Cs.", "The relaxed crystal is itself among the listed phases, one built by analogy with a form of Cs₄CuSb₂Cl₁₂.", "Occupations of the d shells' natural orbitals, out of 1 for each spin, with U = 3 eV on Cu: Cu, majority 1.00 × 3, 0.99 × 2 and minority 1.00 × 3, 0.99, 0.50.", "The electrons with a U may settle in several states, and this is the lowest that a search found in this cell.", "Whether the band gap is direct is left open, since the calculated cell, of 38 atoms, is nearly 4 copies of a smaller one, whose bands it folds together."]}, "run_times": {"relaxation_and_ground_state": ["The learned potential PET-MAD, first guess at the structure, which DFT may not use (19 atoms): 8 s on 4 vCPUs (AMD EPYC).", "r²SCAN+U+rVV10 single point, 13 runs: from 4 s (19 atoms, 32 k-points, light settings) to 50 s (19 atoms, 120 k-points, spin-polarised) on 16 vCPUs, summing to 4.0 min.", "r²SCAN+U+rVV10 search for the lowest filling of the orbitals (19 atoms, 4 k-points, spin-polarised, light settings): 4.2 min on 4 vCPUs (Intel Xeon).", "r²SCAN+U+rVV10 search for the lowest filling of the orbitals (38 atoms, 2 k-points, spin-polarised, light settings): 17 s on 16 vCPUs (Intel Xeon).", "r²SCAN+U+rVV10 relaxation, 2 runs (spin-polarised): 35 s (19 atoms, 32 k-points, 7 steps) and 79 s (38 atoms, 16 k-points, 6 steps) on 16 vCPUs (Intel Xeon).", "r²SCAN+U+rVV10 single point with band energies, 3 runs (38 atoms, spin-polarised): from 29 s (12 k-points, bands at 12 k-points) to 2.0 min (32 k-points, bands at 84 k-points) on 16 vCPUs (Intel Xeon), summing to 4.2 min.", "r²SCAN+U+rVV10+SOC single point with band energies (38 atoms, 12 k-points, bands at 12 k-points): 1.8 min on 16 vCPUs (Intel Xeon).", "Together these used 3.5 vCPU-hours."]}}